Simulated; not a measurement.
{"material": "amorphous SiO₂/largely crystalline HfO₂ with an oxide layer of 50% Ca and 50% Sm", "family": "dipole layers between amorphous silica and largely crystalline hafnia", "design": {"dopant": "Sm", "codopant": "Ca", "share": 50}, "added_cations_1e14_per_cm2": {"Ca": 3.63, "Sm": 3.63}, "method": "Learned potentials made this structure. NEP89 quenched the two films, and PET-MAD relaxed them, and then, with every mass set to 25 u, melted the middle of the stack at 5000 K, held it at 3200 K for 4.5 ps, cooled it to 1400 K in 9 ps and then to 100 K, and relaxed it. r²SCAN in our DFT code at 500 eV (PAW, Γ point, dipole correction) then relaxed it for up to 12 steps, towards 0.12 eV/Å. Atoms tagged 0 stayed where the potentials put them, and those tagged 2 moved as one body. The undoped stacks' and crystalline oxides' values were calculated beforehand in our DFT code, with the same PAW files. A threshold shift is the vacuum step of a blank, which is the same stack with a layer of HfO₂, less this stack's. The learned potential is poor for open 4f shells, so it melted Y in place of Sm, and only the DFT relaxation tells the two apart. There Sm is trivalent, with its 4f electrons held in the core, so their levels are left out of the gap.", "check_against_measurements": "This method missed its check: for six elements, differences between mean shifts were 0.32 V off, where 0.25 was allowed and predicting no change gives 0.44. That supports a large change's direction, and not its size. The other quantities are unchecked. No measured shift was compared for Ca. No measured shift was compared for Sm.", "limits": "There is no silicon channel, gate metal or fixed charge, and the layer was put at the interface by hand. The potentials have no explicit long-range electrostatics. PET-MAD's energies favour large dipoles more than r²SCAN's do, so it probably exaggerates differences between layers. The slab's free faces can set its gap. The melt's height is fixed by an assumed volume for each oxide, which the added thickness mostly repeats.", "note": "This is one small glass. Its step scatters from glass to glass by 0.6 to 1.2 V, depending on the layer, so only the mean of many is a prediction. A state's shares are as our DFT code divides it among the atoms, and another division would give other shares.", "caution": "Some of these results are doubtful; see the notes after them.", "zero_of_the_shifts": "The blank only adds HfO₂ to HfO₂, which should shift nothing, yet its vacuum step lies 0.26 ± 0.05 V from that of the stack with no layer, for an unknown cause. So the zero of these shifts is unsure by about that much, and those from the blank were mostly more negative than the measured ones.", "threshold_shift_of_all_cells_V": {"mean": -0.645, "standard_error": 0.078, "cells": 128, "mean_from_the_stack_with_no_layer": -0.38}, "r2SCAN": {"vacuum_step_hafnia_less_silica_eV": -2.012, "slab_gap_eV": 3.653, "highest_filled_state_shares": {"O": 0.94, "Si": 0.04, "Hf": 0.0, "Ca": 0.02, "Sm": 0.0}, "lowest_empty_state_shares": {"O": 0.48, "Si": 0.02, "Hf": 0.06, "Ca": 0.37, "Sm": 0.06}, "threshold_shift_V": 0.394, "largest_force_left_eV_per_angstrom": 0.096, "dopants": {"Ca": {"effective_coordination_number": 5.15, "oxygen_bond_angstrom": 2.352, "share_of_its_oxygens_on_Si": 0.5, "share_of_its_oxygens_on_Hf": 0.55}, "Sm": {"effective_coordination_number": 5.61, "oxygen_bond_angstrom": 2.331, "share_of_its_oxygens_on_Si": 0.7, "share_of_its_oxygens_on_Hf": 0.4}}, "Si_O_Si_bridges": 41, "oxygens_on_one_Si": 14, "O_O_bonds": 0}, "structure_from_the_learned_potentials": {"cell_angstrom": [10.5, 10.5, 29.0], "elements": "O O O O O O Si Si O Si Si O Si Si O O O Si O O O O O Si O Si O O O O O O Si O O Si Si Si O Si O O O O Si O O O Si O O Si Si Si O Si O O O Si O Si O O O Si O O O Si O O O Hf O Hf O O Hf O O O O O Hf Hf O O O O O O Hf O Hf O O O O Hf O O O O O O Hf Hf Hf Hf O O Hf O O O Hf Hf O O O Hf O O O Hf Hf Hf O Hf O O O Hf Hf O O Hf O O O O O Hf Ca O O O O Ca Sm Sm O O O Ca O Ca Sm O O Sm", "tags": "010010110101110000001111100001100101110110010101000011100010001111111111211221122212122212112112111122211112121122222122212122222121121112112111111111111111111111", "positions_angstrom": [[6.141, 8.973, 7.426], [1.311, 4.252, 13.117], [9.391, 1.949, 9.186], [10.166, 5.298, 6.38], [0.913, 7.766, 9.985], [6.963, 2.756, 8.538], [8.341, 3.205, 9.345], [1.24, 10.146, 13.409], [1.742, 6.793, 5.608], [4.317, 8.532, 10.542], [8.683, 5.002, 6.986], [8.811, 0.327, 11.223], [8.007, 3.475, 12.577], [3.216, 9.51, 15.192], [5.403, 3.307, 6.58], [3.148, 7.397, 7.784], [1.824, 9.548, 8.109], [3.17, 6.574, 6.38], [3.683, 3.306, 8.558], [4.172, 9.455, 9.175], [5.488, 8.962, 11.64], [9.172, 4.573, 13.214], [10.353, 8.047, 16.276], [3.59, 3.613, 10.186], [4.478, 6.975, 10.241], [0.199, 6.823, 6.13], [8.494, 9.266, 6.702], [4.538, 7.1, 5.651], [6.724, 8.22, 5.13], [3.355, 2.243, 11.025], [3.613, 5.502, 13.064], [7.877, 6.436, 6.764], [0.592, 8.653, 8.696], [2.402, 4.619, 10.724], [10.077, 9.801, 9.179], [9.027, 0.414, 9.664], [1.464, 8.068, 11.449], [5.424, 9.904, 12.958], [7.638, 0.006, 8.94], [9.538, 7.325, 15.064], [4.439, 9.31, 14.149], [3.407, 5.007, 6.631], [8.854, 4.558, 8.559], [1.43, 6.648, 12.181], [5.357, 8.448, 6.069], [8.258, 2.145, 13.467], [4.016, 9.436, 6.411], [1.872, 9.026, 14.456], [8.147, 7.855, 5.92], [7.968, 3.675, 6.3], [6.979, 1.038, 6.592], [7.304, 10.127, 7.413], [3.56, 1.662, 12.509], [5.547, 5.728, 10.057], [4.969, 0.871, 12.504], [4.506, 4.257, 7.547], [0.11, 7.644, 7.532], [5.345, 5.358, 8.46], [6.758, 10.025, 13.837], [3.329, 9.028, 7.859], [9.567, 7.525, 5.152], [6.842, 2.643, 6.928], [8.135, 3.403, 10.962], [2.397, 0.576, 12.815], [1.548, 8.018, 18.216], [0.071, 4.67, 14.043], [4.95, 4.327, 10.702], [0.094, 3.714, 15.376], [6.886, 6.152, 10.768], [2.293, 5.264, 12.224], [0.579, 9.214, 12.246], [3.559, 2.653, 13.777], [10.318, 3.522, 23.868], [3.201, 9.386, 18.428], [0.215, 0.565, 14.205], [10.316, 10.212, 22.342], [5.066, 9.094, 22.055], [6.785, 5.147, 20.205], [5.074, 6.466, 19.821], [5.066, 6.372, 21.856], [5.067, 3.842, 22.046], [6.814, 3.523, 23.865], [5.218, 5.584, 18.032], [8.566, 9.097, 22.05], [5.039, 1.395, 19.727], [6.816, 4.961, 22.336], [10.319, 6.328, 23.808], [10.314, 1.079, 23.819], [6.816, 2.467, 19.912], [1.565, 9.092, 22.051], [10.344, 5.293, 20.102], [3.311, 5.224, 20.097], [1.565, 7.62, 23.439], [3.261, 2.523, 19.88], [3.299, 3.946, 18.245], [8.567, 3.847, 22.053], [6.813, 10.497, 20.22], [3.312, 0.494, 15.791], [6.679, 7.696, 19.895], [6.636, 6.354, 16.439], [5.074, 1.121, 21.858], [8.566, 6.375, 21.853], [3.313, 8.768, 23.87], [3.294, 4.118, 16.159], [8.582, 10.486, 18.183], [1.498, 0.002, 18.214], [6.786, 3.895, 18.39], [1.566, 2.373, 23.444], [8.597, 6.518, 19.749], [5.066, 7.621, 23.442], [8.398, 6.258, 15.499], [8.358, 2.701, 17.848], [10.318, 4.959, 22.336], [3.317, 6.326, 23.811], [1.571, 6.369, 21.853], [10.314, 8.77, 23.866], [3.316, 10.206, 22.341], [7.008, 9.207, 18.642], [6.815, 6.329, 23.81], [6.816, 8.77, 23.868], [8.567, 1.127, 21.858], [1.525, 1.45, 19.679], [1.568, 3.84, 22.049], [6.38, 8.358, 16.914], [3.317, 3.52, 23.867], [3.317, 4.958, 22.337], [8.565, 7.625, 23.438], [5.068, 2.375, 23.44], [3.319, 1.078, 23.811], [8.587, 1.43, 19.655], [1.562, 1.12, 21.861], [3.428, 8.485, 16.442], [3.311, 10.497, 20.154], [6.816, 10.212, 22.343], [1.539, 6.561, 19.74], [10.286, 10.453, 20.172], [5.695, 6.444, 14.79], [8.567, 2.374, 23.445], [5.109, 10.362, 18.213], [8.23, 5.4, 18.107], [6.821, 1.08, 23.818], [10.382, 7.769, 20.044], [1.698, 5.464, 17.995], [10.3, 9.157, 18.566], [5.764, 10.239, 15.919], [5.017, 2.789, 18.149], [8.628, 8.002, 18.364], [3.581, 7.801, 19.587], [6.503, 4.232, 16.277], [10.284, 4.011, 18.132], [8.808, 10.442, 13.208], [4.858, 4.418, 14.427], [0.283, 6.214, 14.627], [6.697, 4.206, 13.173], [2.94, 8.72, 11.393], [7.185, 6.548, 12.904], [1.754, 2.674, 17.822], [8.323, 3.315, 15.478], [2.074, 2.421, 15.512], [10.309, 2.474, 19.771], [8.959, 8.189, 13.859], [1.765, 6.91, 16.304]]}, "structure_after_r2SCAN": {"cell_angstrom": [10.5, 10.5, 29.0], "elements": "O O O O O O Si Si O Si Si O Si Si O O O Si O O O O O Si O Si O O O O O O Si O O Si Si Si O Si O O O O Si O O O Si O O Si Si Si O Si O O O Si O Si O O O Si O O O Si O O O Hf O Hf O O Hf O O O O O Hf Hf O O O O O O Hf O Hf O O O O Hf O O O O O O Hf Hf Hf Hf O O Hf O O O Hf Hf O O O Hf O O O Hf Hf Hf O Hf O O O Hf Hf O O Hf O O O O O Hf Ca O O O O Ca Sm Sm O O O Ca O Ca Sm O O Sm", "tags": "010010110101110000001111100001100101110110010101000011100010001111111111211221122212122212112112111122211112121122222122212122222121121112112111111111111111111111", "positions_angstrom": [[6.141, 8.973, 7.426], [1.224, 4.128, 13.071], [9.391, 1.949, 9.186], [10.166, 5.298, 6.38], [0.897, 7.714, 9.94], [6.963, 2.756, 8.538], [8.343, 3.197, 9.318], [1.422, 10.044, 13.294], [1.742, 6.793, 5.608], [4.322, 8.506, 10.522], [8.683, 5.002, 6.986], [8.789, 0.339, 11.199], [8.018, 3.392, 12.514], [3.312, 9.326, 15.096], [5.403, 3.307, 6.58], [3.148, 7.397, 7.784], [1.824, 9.548, 8.109], [3.17, 6.574, 6.38], [3.683, 3.306, 8.558], [4.172, 9.455, 9.175], [5.498, 9.003, 11.569], [9.118, 4.581, 13.083], [10.332, 8.004, 16.151], [3.594, 3.596, 10.175], [4.534, 6.966, 10.216], [0.199, 6.823, 6.13], [8.494, 9.266, 6.702], [4.538, 7.1, 5.651], [6.724, 8.22, 5.13], [3.435, 2.184, 10.948], [3.395, 5.577, 13.132], [7.877, 6.436, 6.764], [0.592, 8.653, 8.696], [2.375, 4.548, 10.73], [10.077, 9.801, 9.179], [9.028, 0.414, 9.646], [1.432, 7.97, 11.409], [5.525, 9.902, 12.907], [7.638, 0.006, 8.94], [9.528, 7.232, 14.981], [4.552, 9.256, 14.071], [3.407, 5.007, 6.631], [8.854, 4.558, 8.559], [1.243, 6.546, 12.106], [5.357, 8.448, 6.069], [8.401, 2.111, 13.42], [4.016, 9.436, 6.411], [1.994, 8.869, 14.288], [8.147, 7.855, 5.92], [7.968, 3.675, 6.3], [6.979, 1.038, 6.592], [7.304, 10.127, 7.413], [3.64, 1.58, 12.413], [5.569, 5.709, 10.05], [5.108, 0.91, 12.52], [4.506, 4.257, 7.547], [0.11, 7.644, 7.532], [5.345, 5.358, 8.46], [6.842, 10.022, 13.809], [3.329, 9.028, 7.859], [9.567, 7.525, 5.152], [6.842, 2.643, 6.928], [8.105, 3.364, 10.916], [2.572, 0.384, 12.59], [1.499, 7.833, 18.022], [-0.026, 4.584, 13.967], [4.922, 4.344, 10.727], [-0.068, 3.636, 15.293], [6.929, 6.08, 10.74], [2.165, 5.205, 12.207], [0.592, 9.174, 12.19], [3.481, 2.552, 13.682], [10.177, 3.349, 23.654], [3.082, 9.235, 18.22], [0.505, 0.546, 14.146], [10.175, 10.039, 22.128], [4.926, 8.921, 21.841], [6.636, 4.988, 20.0], [4.95, 6.354, 19.624], [4.925, 6.199, 21.642], [4.926, 3.669, 21.832], [6.674, 3.35, 23.651], [5.135, 5.566, 17.814], [8.425, 8.924, 21.835], [4.896, 1.258, 19.533], [6.675, 4.788, 22.122], [10.178, 6.155, 23.593], [10.173, 0.906, 23.605], [6.671, 2.309, 19.709], [1.425, 8.919, 21.836], [10.196, 5.132, 19.936], [3.209, 5.061, 19.896], [1.425, 7.447, 23.225], [3.106, 2.347, 19.706], [3.118, 3.791, 18.115], [8.426, 3.674, 21.839], [6.717, 10.344, 20.021], [3.323, 0.302, 15.735], [6.569, 7.549, 19.693], [6.586, 6.346, 16.317], [4.933, 0.948, 21.644], [8.426, 6.202, 21.639], [3.172, 8.595, 23.656], [3.063, 4.215, 16.046], [8.449, 10.328, 17.925], [1.371, -0.168, 17.964], [6.644, 3.768, 18.213], [1.426, 2.2, 23.23], [8.474, 6.366, 19.542], [4.925, 7.448, 23.228], [8.374, 6.178, 15.415], [8.18, 2.531, 17.641], [10.178, 4.786, 22.122], [3.176, 6.153, 23.597], [1.43, 6.196, 21.639], [10.174, 8.596, 23.652], [3.175, 10.033, 22.127], [6.895, 9.066, 18.44], [6.675, 6.156, 23.596], [6.676, 8.597, 23.654], [8.427, 0.954, 21.644], [1.363, 1.242, 19.47], [1.427, 3.667, 21.835], [6.274, 8.354, 16.671], [3.177, 3.347, 23.652], [3.176, 4.785, 22.122], [8.425, 7.452, 23.224], [4.927, 2.202, 23.226], [3.178, 0.905, 23.597], [8.447, 1.247, 19.433], [1.422, 0.947, 21.647], [3.457, 8.266, 16.313], [3.15, 10.335, 19.948], [6.676, 10.04, 22.129], [1.406, 6.422, 19.553], [10.154, 10.27, 19.926], [5.732, 6.418, 14.631], [8.426, 2.201, 23.231], [5.004, 10.244, 18.064], [8.141, 5.216, 17.934], [6.68, 0.907, 23.604], [10.239, 7.604, 19.765], [1.513, 5.259, 17.904], [10.195, 8.941, 18.231], [5.779, 10.39, 15.832], [4.858, 2.685, 17.95], [8.473, 7.813, 18.105], [3.476, 7.676, 19.429], [6.372, 4.177, 16.142], [10.133, 3.849, 17.956], [8.957, 10.358, 13.198], [4.785, 4.366, 14.34], [0.238, 6.114, 14.534], [6.696, 4.042, 13.155], [2.934, 8.547, 11.375], [7.313, 6.44, 12.857], [1.619, 2.504, 17.649], [8.168, 3.284, 15.362], [1.883, 2.233, 15.333], [10.16, 2.296, 19.56], [8.968, 8.049, 13.737], [1.921, 6.544, 16.09]]}, "notes_on_the_results": {"known_limit": "Where our DFT code holds a lanthanide's 4f shell in the core, it uses pslibrary's PAW files with an added f projector. That projector was set by agreement with VASP, so a repeat in VASP isn't wholly independent. "}, "run_times": ["melt and quench of 2 cells with the learned potential PET-MAD, 64 runs (162 atoms): 2,143 to 5,808 s each on 4 vCPUs (AMD EPYC, Intel Xeon).", "r²SCAN relaxation in our DFT code, 128 runs (162 atoms): 126 to 911 s each on 16 vCPUs (AMD EPYC, Intel Xeon).", "HSE06 single point in our DFT code, 4 runs (162 atoms): 661 to 1,191 s each on 16 vCPUs (AMD EPYC, Intel Xeon)."]}